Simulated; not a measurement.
{"formula": "Ga4Sb3As", "space_group": "I-42m", "property": "self-trapping of a carrier as a small polaron", "of": {"carrier": "electron"}, "method": {"name": "r²SCAN+rVV10 supercell at one k-point, searched from several distortions in PBEsol, with the carrier's self-interaction avoided by taking its energy from an orbital of the distorted, neutral cell and its forces from a run with a twentieth of it", "program": "VASP 6.6.1, with our DFT code for the permittivities", "known_error": "In 34 cases in oxides and halides, of which only three were free holes, it agreed with measurement on whether a carrier traps itself."}, "notes": ["A starting distortion around a single atom was calculated for Ga, and for no other element.", "The values leave out spin–orbit coupling.", "The remaining notes are on the crystal's structure and ground state.", "Without spin–orbit coupling, a narrow gap in r²SCAN+rVV10 of a compound of Sb, Te, Hg or Tl can be too wide as well as too narrow.", "With spin–orbit coupling a gap in r²SCAN+rVV10 is usually too narrow, so it needn't be nearer the real one than the gap without."], "values": {"trapping_energy_eV": 0.0}, "structure": {"cell": {"a": 5.991, "c": 11.97}, "sites": [["Ga", "8i", 0.2371, 0.2371, 0.3794], ["Sb", "2a", 0, 0, 0], ["Sb", "4d", 0, 0.5, 0.25], ["As", "2b", 0, 0, 0.5]], "relaxed_in": "r²SCAN+rVV10", "starting_structure": "a calculated one from the Open Quantum Materials Database"}, "ground_state": {"method": "r²SCAN+rVV10", "program": "our DFT code", "energy_above_hull_meV_per_atom": 15, "magnetic_order": "none"}, "notes_on_the_results": {"notes": ["The supercell has 48 atoms, and its images lie 11.2 Å apart. In that cell, at one mean-value k-point, away from Γ, VASP relaxed two starting distortions with PBEsol, in which none bound the electron, and then the likeliest of them with r²SCAN+rVV10. In r²SCAN+rVV10, at that k-point, the undistorted cell's lowest empty orbital is 57% on Ga, 26% on Sb and 17% on As, counting only what lies within spheres about the atoms, which would miss much of it if it is s-like.", "No self-trapped electron was found. From the likeliest starting structure it spread too far to count as localised in both functionals, even when the forces that it exerts on the atoms were artificially increased. So the trapping energy is given as 0. A large polaron, wider than the cell, isn't ruled out."]}, "run_times": {"this_property": ["Our DFT code, r²SCAN single point, 2 runs (8 atoms): 8 s (75 k-points) and 8 s (200 k-points) on 4 vCPUs (Intel Xeon 6975P-C).", "Our DFT code, r²SCAN single point with band energies, 2 runs (8 atoms, 147 k-points): 7 s (bands at 3 k-points) and 19 s (bands at 70 k-points) on 4 vCPUs.", "Our DFT code, r²SCAN DFPT permittivity and Born charges with their ground state (8 atoms, 75 k-points): 12 min on 4 vCPUs (AMD EPYC).", "Our DFT code, r²SCAN DFPT Γ-point phonons with their ground state (8 atoms, 75 k-points): 5.8 min on 16 vCPUs (AMD EPYC)."]}}